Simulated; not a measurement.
{"formula": "Ti4In3Al", "space_group": "P4/mmm", "property": "surface energy and work function", "of": {"face": "(1 0 0)", "terminations": ["In2Al (out of In3Al), with 4 Ti at 1.46 Å beneath it as cut", "In (out of In3Al), with 4 Ti at 1.46 Å beneath it as cut"]}, "method": {"name": "r²SCAN on a slab", "program": "dft", "known_error": "In our r²SCAN tests on four faces of Fe and Ni, work functions were 0.25 to 1.0 eV too low, and Fe's mean surface energy matched measurement; other magnets' are untested."}, "notes": ["The slab was started in the crystal's magnetic order, and no other was tried at the face.", "The surface stress is rough: in our test on one face of a metal, it went from 0.8 to 1.9 N/m with the mesh and the thickness.", "The moments are sizes, for each element's outermost atoms, however deep those lie. Each is within a sphere whose radius is about 0.4 of its atom's shortest bond, so a change in that bond at the face changes the value by that alone.", "The cut shares one plane's atoms unevenly between the two sides, and a face that ends in a whole plane can have very different values.", "The slab's two sides differ, so its energy and stress are their means, and any pair of numbers is in the order of the terminations.", "The slab is bare and stoichiometric. A learned potential (PET-OMat) chose its cut and starting positions, from which r²SCAN relaxed it, with its middle held. A reconstruction may have been missed, and no other thickness was tried.", "The remaining notes are on the crystal's structure and ground state.", "r²SCAN can give a metal moments that are too large, or that the real one lacks, and can choose the wrong order."], "caution": "Some of these results are doubtful; see the notes after them.", "values": {"mean_surface_energy_J_per_m2": 1.57, "work_function_eV": [4.21, 3.95], "mean_tensile_surface_stress_averaged_over_directions_N_per_m": 0.6, "outer_atoms_move_out_from_slab_middle_A": [{"In": 0.03, "Al": -0.21}, {"In": 0.01}], "moment_within_spheres_of_topmost_atoms_μB": [{"Ti": 0.46}, {"Ti": 1.27}], "their_moment_within_spheres_in_the_crystal_μB": [{"Ti": {"least": 0, "greatest": 0.89}}, {"Ti": {"least": 0, "greatest": 0.89}}]}, "structure": {"cell": {"a": 2.936, "c": 17.036}, "sites": [["Ti", "2g", 0, 0, 0.1289], ["Ti", "2g", 0, 0, 0.3885], ["In", "1c", 0.5, 0.5, 0], ["In", "2h", 0.5, 0.5, 0.2584], ["Al", "1d", 0.5, 0.5, 0.5]], "relaxed_in": "r²SCAN", "starting_structure": "a calculated one from the Alexandria database", "slab": {"atoms": 32, "thickness_A": 11.7, "surface_cell": {"a": 2.95, "b": 17.04, "gamma": 90.0}}}, "ground_state": {"method": "r²SCAN", "program": "dft", "energy_above_hull_meV_per_atom": 5, "magnetic_order": "antiferromagnetic"}, "notes_on_the_results": {"notes": ["The cut breaks 23.9 Ti–In (3.02 to 3.04 Å), 8.0 Ti–Al (2.81 Å), 8.0 Ti–Ti (2.92 Å), 6.0 In–In (2.92 Å) and 2.0 Al–Al (2.92 Å) bonds per nm², for the two new faces together.", "Another cut of this face, which the learned potential puts about as low or lower, wasn't calculated to the end or failed a check.", "The remaining notes are on the crystal's structure and ground state.", "In its magnetic order, a distortion strains the crystal by up to 0.4%, which is averaged out in the structure that is given."]}, "run_times": {"this_property": ["The learned potential PET-OMat, first guess at the structure, which DFT may not use (16 atoms): 10 s on 4 vCPUs (Intel Xeon).", "The learned potential PET-OMat, screening and relaxations of candidate slabs, 4 runs: from 35 s (at most 96 atoms, 1 face) to 2.3 min (at most 96 atoms, 12 faces) on 16 vCPUs (AMD EPYC), summing to 4.8 min.", "r²SCAN relaxation in a fixed cell, 6 runs (spin-polarised, cell with vacuum): from 55 s (16 atoms, 91 k-points, 5 steps) to 14 min (32 atoms, 39 k-points, 6 steps) on 16 vCPUs, summing to 43 min.", "r²SCAN single point, 9 runs (spin-polarised): from 36 s (16 atoms, 760 k-points) to 4.5 min (48 atoms, 57 k-points, cell with vacuum) on 16 vCPUs, summing to 21 min.", "Together these used 19 vCPU-hours.", "These runs were for 6 cuts of its faces together."]}}